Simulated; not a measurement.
{"formula": "Ag3(NO3)2(SCN)", "space_group": "P-1", "property": "elastic stiffness", "method": {"name": "r²SCAN, from the stresses under strains of about 1% with the atoms relaxed, at 0 K", "program": "dft", "known_error": "In our tests of r²SCAN on semiconductors and insulators without moments, the bulk modulus was typically 6% from the measured one (167 crystals), and the shear modulus 4%, mostly too high (57)."}, "notes": ["The constants are the independent ones, in Voigt's notation, with x along a and y in the plane of a and b.", "The first three moduli are a polycrystal's, as Hill's means of Reuss's and Voigt's bounds, and they give the sound speeds and the Debye temperature. The hydrostatic bulk modulus is a single crystal's, in the limit of zero pressure. The minimum conductivity is Cahill's estimate of what vibrations alone would carry in the same solid fully disordered, at high temperature, and isn't the crystal's.", "An elastically stable crystal can still have unstable vibrations.", "The remaining notes are on the crystal's structure and ground state.", "r²SCAN puts Cu's and Ag's filled d levels too high, so such a compound's gap is typically 0.8 to 1.5 eV too narrow, and can close."], "values": {"bulk_modulus_GPa": 32.7, "shear_modulus_GPa": 7.1, "young_modulus_GPa": 19.8, "poisson_ratio": 0.4, "elastically_stable": true, "elastic_constants_GPa": {"C11": 37.2, "C12": 28.4, "C13": 28.9, "C22": 40.9, "C23": 33.8, "C33": 62.2, "C44": 9.5, "C55": 4.6, "C66": 9.5, "C14": 3.3, "C15": 0.2, "C16": 1.4, "C24": 7.0, "C25": 1.5, "C26": 2.9, "C34": 10.6, "C35": -0.2, "C36": 0.7, "C45": -1.1, "C46": 0.9, "C56": 1.2}, "density_g_per_cm3": 4.33, "hydrostatic_bulk_modulus_GPa": 29.5, "bulk_modulus_bounds_GPa": [29.5, 35.8], "shear_modulus_bounds_GPa": [6.1, 8.0], "universal_anisotropy_index": 1.7, "bulk_over_shear_modulus": 4.62, "young_moduli_along_x_y_z_GPa": [15.7, 14.3, 28.8], "linear_compressibilities_along_x_y_z_per_TPa": [13.1, 15.2, 5.61], "longitudinal_sound_speed_km_per_s": 3.12, "transverse_sound_speed_km_per_s": 1.28, "mean_sound_speed_km_per_s": 1.45, "debye_temperature_K": 179, "minimum_lattice_thermal_conductivity_W_per_m_K": 0.55}, "measured": ["Measured: density 4.4 g/cm³ (single crystal, X-ray density, X-ray diffraction)."], "structure": {"cell": {"a": 6.287, "b": 7.959, "c": 8.075, "alpha": 105.9, "beta": 93.64, "gamma": 91.57}, "sites": [["Ag", "1a", 0, 0, 0], ["Ag", "1d", 0.5, 0, 0], ["Ag", "2i", 0.0471, 0.648, 0.3143], ["Ag", "2i", 0.4502, 0.2728, 0.6342], ["C", "2i", 0.2748, 0.6073, 0.9388], ["N", "2i", 0.1711, 0.942, 0.6335], ["N", "2i", 0.265, 0.4851, 0.8179], ["N", "2i", 0.316, 0.3178, 0.2837], ["S", "2i", 0.2808, 0.7786, 0.1089], ["O", "2i", 0.0731, 0.8006, 0.6202], ["O", "2i", 0.1924, 0.0582, 0.7772], ["O", "2i", 0.2502, 0.9736, 0.5062], ["O", "2i", 0.2423, 0.3009, 0.1332], ["O", "2i", 0.2793, 0.4499, 0.4044], ["O", "2i", 0.4299, 0.2026, 0.3189]], "relaxed_in": "r²SCAN", "starting_structure": "a measured one from the Crystallography Open Database"}, "ground_state": {"method": "r²SCAN", "program": "dft", "energy_above_hull_meV_per_atom": 654, "magnetic_order": "none"}, "run_times": {"this_property": ["r²SCAN relaxation in a fixed cell for the elastic constants, 13 runs (28 atoms, 48 k-points): from 30 s (4 steps) to 1.8 min (8 steps) on 16 vCPUs (Intel Xeon), summing to 13 min."]}}